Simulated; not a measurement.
{"formula": "Y2CuS", "space_group": "Cmcm", "property": "relaxed structure and formation energy", "method": {"name": "r²SCAN", "program": "dft", "known_error": "On compounds other than oxides and halides in our tests, it missed measured formation enthalpies by 0.06 eV per atom and volumes by 1.6% on average. Its competing phases and elements may have used any of our builds. Put on one zero, their energies agreed within 0.13 meV per atom in nine of ten, but about one magnetic run in fifty ended in another state."}, "notes": ["A learned potential took the relaxation's first steps, and DFT finished it. No distortion of lower symmetry was looked for, except any that an order of spins or orbitals brings, so the crystal may be unstable against one.", "The hull is built from a list of measured and predicted phases of these elements, in the same method. Most of those were relaxed by a learned potential and then loosely by DFT, which in a few left the potential's cell as it was.", "In our tests the cohesive energies of 22 transition metals missed by 0.4 eV per atom on average, and a compound carries its elements' errors in proportion.", "The states at the Fermi level are averaged over about 0.1 eV.", "A label such as Y1 counts that element's sites, in the structure's order.", "The formation energy is relative to hcp Y (ferromagnetic in r²SCAN, unlike the real metal; the moments lower that metal by about 40 meV per Y atom), fcc Cu and orthorhombic S₈.", "Our list of phases has no other structure of this formula, so none was compared."], "structure": {"cell": {"a": 3.884, "b": 22.539, "c": 3.939}, "sites": [["Y", "4c", 0, 0.0699, 0.25], ["Y", "4c", 0, 0.3141, 0.25], ["Cu", "4c", 0, 0.4632, 0.25], ["S", "4c", 0, 0.1926, 0.25]], "relaxed_in": "r²SCAN", "before_relaxation": {"source": "a calculated one from the Alexandria database", "space_group": "Cmcm", "cell": {"a": 3.916, "b": 22.588, "c": 3.94}, "sites": [["Y", "4c", 0, 0.0702, 0.25], ["Y", "4c", 0, 0.3137, 0.25], ["Cu", "4c", 0, 0.4629, 0.25], ["S", "4c", 0, 0.1925, 0.25]]}}, "values": {"formation_energy_eV_per_atom": -1.278, "energy_above_hull_meV_per_atom": 0, "cohesive_energy_eV_per_atom": 5.05, "band_gap_eV": 0.0, "states_at_fermi_level_per_eV_per_atom": 0.5, "unenhanced_sommerfeld_coefficient_mJ_per_K2_per_mol_of_atoms": 1.18, "density_g_per_cm3": 5.27, "volume_Å3_per_atom": 21.55, "magnetic_order": "none", "dimensions_of_bonding": 3, "is_polar": false, "nearest_neighbours_Å": {"Cu–Cu": 2.58, "Y–S": 2.74}, "neighbours": {"Y1": "1 S at 2.76 Å and 6 Cu (4 at 2.86 and 2 at 3.09 Å)", "Y2": "5 S (1 at 2.74 and 4 at 2.77 Å) and 1 Cu at 3.36 Å [YS₅ square pyramid]", "Cu": "2 Cu at 2.58 Å (100° apart) and 7 Y (4 at 2.86, 2 at 3.09 and 1 at 3.36 Å)", "S": "6 Y (1 at 2.74, 1 at 2.76 and 4 at 2.77 Å) [SY₆ octahedron, angles 87 to 93°]"}, "shortest_distances_of_other_pairs_Å": {"Y–Y": 3.72}, "lowest_mixture_of_other_formulas": [{"formula": "Y6CuS5", "space_group": "C2/m", "share_of_atoms": 0.6, "formation_energy_eV_per_atom": -1.947, "structure_is_from": "Alexandria"}, {"formula": "YCu", "space_group": "Pnma", "share_of_atoms": 0.4, "formation_energy_eV_per_atom": -0.242, "structure_is_from": "the Materials Project"}], "energy_above_that_mixture_meV_per_atom": -13}, "notes_on_the_results": {"notes": ["Through its 1 S, Y1 shares corners with 5 Y (Y–S–Y 87 to 180°). Through its 5 S, Y2 shares edges with 8 Y, and corners with 9 Y (Y–S–Y 87 to 180°). That count leaves out Cu.", "The relaxed crystal is itself among the listed phases, one from Alexandria.", "No lower state came from starting with parallel or opposed spins."]}, "run_times": {"relaxation_and_ground_state": ["The learned potential PET-MAD, first guess at the structure, which DFT may not use (8 atoms): 10 s on 4 vCPUs (Intel Xeon).", "r²SCAN single point, 10 runs (8 atoms): from 6 s (240 k-points, light settings) to 27 s (60 k-points, spin-polarised) on 4 vCPUs, summing to 2.4 min.", "r²SCAN single point, 4 runs (16 atoms, spin-polarised, light settings): from 15 s (100 k-points) to 21 s (120 k-points) on 16 vCPUs (AMD EPYC), summing to 68 s.", "r²SCAN relaxation (8 atoms, 240 k-points, 5 steps): 21 s on 4 vCPUs (Intel Xeon 6975P-C).", "r²SCAN single point with band energies (8 atoms, 280 k-points, bands at 270 k-points): 18 s on 4 vCPUs (AMD EPYC 9R45).", "Together these used 31 vCPU-minutes."]}}